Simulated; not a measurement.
{"formula": "FeBO3", "space_group": "R-3c", "property": "the optical frequencies, with the atoms that move in each", "method": {"name": "lattice dynamics at Γ, starting from the crystal as relaxed in RPBE", "program": "our DFT code", "run_in": "RPBE", "as_run": ["Our DFT code calculated the vibrations at Γ by perturbation theory in RPBE, for the relaxed crystal, in its magnetic order."], "in_general": "The harmonic frequencies at the zone centre of the primitive cell are calculated in the ground state's own method and magnetic order, for a metal or an insulator. They leave out the longitudinal shift, anharmonicity and the rest of the zone, so they can't show that a crystal is stable. Against 15 or more crystals' measurements, r²SCAN's and HSE06's highest frequency was typically 2 or 3% off, more if soft. Our DFT code gives the force constants, or VASP the forces on displaced atoms, from which our own scripts take them. The scripts impose the crystal's symmetry and the acoustic sum rule, and find the modes."}, "notes": ["Our DFT code calculated the vibrations at Γ by perturbation theory in RPBE, for the relaxed crystal, in its magnetic order."], "values": {"lowest_optical_vibration_at_Γ_in_cm⁻¹": 171, "highest_vibration_at_Γ_without_the_longitudinal_shift_in_cm⁻¹": 1144}, "structure": {"cell": {"a": 4.699, "c": 14.899}, "sites": [["Fe", "6b", 0, 0, 0], ["B", "6a", 0, 0, 0.25], ["O", "18e", 0.2964, 0, 0.25]], "relaxed_in": "RPBE", "starting_structure": "a measured one from the Crystallography Open Database"}, "notes_on_the_results": {"notes": ["Optical vibrations at Γ in cm⁻¹, each with the element that has the largest share of its kinetic energy: 171 (51% Fe), 176 (×2, 85% Fe), 231 (×2, 85% O), 232 (×2, 50% Fe), 269 (×2, 83% O), 284 (100% Fe), 326 (×2, 100% O), 334 (78% O), 340 (96% O), 413 (85% O), 580 (×2, 91% O), 593 (×2, 90% O), 653 (79% B), 684 (64% B), 880 (100% O), 885 (100% O), 1128 (×2, 75% B), 1144 (×2, 76% B). In a polar crystal these are the transverse frequencies.", "Each element's frequency in cm⁻¹, if one of its atoms moved in every primitive cell, all in step, with the other atoms held, as a root mean square over sites and directions: Fe 200, B 888 and O 536. The root mean square of all the frequencies at Γ, with the three acoustic ones as zero, is 581 cm⁻¹."]}, "run_times": {"this_calculation": ["Our DFT code, RPBE DFPT Γ-point phonons with their ground state (10 atoms, 245 k-points, spin-polarised): 95 s on 16 vCPUs (Intel Xeon)."]}}